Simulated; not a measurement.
{"formula": "LaFeIrO6", "space_group": "P312", "property": "Mössbauer parameters", "of": {"nucleus": "193Ir"}, "method": {"name": "r²SCAN", "program": "dft", "known_error": "These runs use the DFT code's usual PAW data, as the ground state did."}, "notes": ["Those differ slightly, which adds to the error of any difference between the runs, and can by itself fail a check.", "The hyperfine field rests on the calculated magnetic order, leaves out its orbital and dipolar parts, which can be as large, and isn't given as a value. It has hardly been tested at this nucleus, and may be several times off.", "Spin–orbit coupling is left out, which can move the gradients at and beside Ir. In our tests it moved some heavy elements' by next to nothing, and Bi's in Bi₂Se₃ by over half.", "The gradients are those of the magnetic state, whose order, uneven filling of the orbitals or slight distortion can give a site a gradient or an asymmetry that the structure's symmetry forbids.", "The gradient at Ir depends on how its open d shell is filled, which spin–orbit coupling, left out here, can change. In our tests on four salts of Fe with nearly degenerate d orbitals, the splittings were mostly 1.6 to 3 times too large.", "The remaining notes are on the crystal's structure and ground state.", "The magnetic orders were compared without spin–orbit coupling, which is strong on Ir, and can change which is lowest.", "r²SCAN+U can choose the wrong magnetic order, or give one to a crystal that really has none."], "caution": "The crystal's structure or ground state is in some doubt; see the notes after the results.", "values": {"sites": {"Ir": {"isomer_shift_mm_per_s": 0.77, "quadrupole_splitting_mm_per_s": -0.06, "Vzz_1e21_V_per_m2": -0.39, "asymmetry": 0, "Vzz_axis": "along c", "contact_hyperfine_field_T": null}}}, "structure": {"cell": {"a": 5.201, "c": 5.139}, "sites": [["La", "1a", 0, 0, 0], ["Fe", "1d", "1/3", "2/3", 0.5], ["Ir", "1f", "2/3", "1/3", 0.5], ["O", "6l", -0.0116, 0.3651, 0.7093]], "relaxed_in": "r²SCAN+U (U = 2.5 eV on Fe)", "starting_structure": "a guess, made by putting other elements into another crystal's structure, and relaxing or resizing it with learned potentials"}, "ground_state": {"method": "r²SCAN+U", "program": "dft", "energy_above_hull_meV_per_atom": 10, "magnetic_order": "antiferromagnetic"}, "notes_on_the_results": {"notes": ["The parameters are for atoms at rest. Velocities are for the γ ray of 73 keV. They are calculated without the U, on the structure and in the magnetic order that r²SCAN+U gave. The splitting has the sign of eQVzz, for the ground level's tabulated quadrupole moment Q of +751 mb (Stone, IAEA, INDC(NDS)-0833, 2021).", "At Ir the calculation gives a contact hyperfine field of size 90.2 T.", "By Löwdin's projections in the DFT code, Ir's d orbitals hold 6.55 electrons, and dxy + dx²−y² − (dxz + dyz)/2 − dz² is −0.04, with z along the axis of Vzz. These counts move charge from anions to cations, so they compare only between sites with like neighbours, and to about 0.03 electron. A positive imbalance makes Vzz more positive, but uneven p orbitals, which aren't counted, often outweigh it.", "The isomer shift is against Ir metal, from the density at the nucleus by a straight line that is fitted to the measured shifts of 7 sites. So few sites make the known error itself unsure, and five of them are complex ions, which we calculated in salts of our own choice.", "The remaining notes are on the crystal's structure and ground state.", "The crystal has moments on Ir, which has no U, and in our tests on such compounds the gap in r²SCAN+U was typically a third of HSE06's."]}, "run_times": {"this_property": ["r²SCAN single point with electric field gradients (18 atoms, 196 k-points, spin-polarised): 48 s on 4 vCPUs (Intel Xeon).", "r²SCAN single point (18 atoms, 48 k-points, spin-polarised): 14 s on 4 vCPUs (AMD EPYC).", "r²SCAN single point (18 atoms, 196 k-points, spin-polarised): 10 s on 16 vCPUs (AMD EPYC).", "r²SCAN single point (18 atoms, 196 k-points, spin-polarised): 43 s on 16 vCPUs (AMD EPYC).", "Together these used 18 vCPU-minutes."]}}